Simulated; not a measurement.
{"property": "core-level binding energies and their shifts (XPS)", "surface": "amorphous Al₂O₃ with 7.2 OH per nm²", "species": "XeF2 (xenon difluoride), after a reaction on the surface. It is split into Xe (with no bond to the surface) and 2 × F (bonded to the surface's Al). Within the adsorbate 2 Xe–F bonds opened. Within the slab 2 Al–O bonds opened and 1 O–O bond formed.", "structure_from": "r²SCAN+rVV10 in our DFT code relaxed it, after a search with a learned potential. That search was for the whole adsorbate and met this product on the way, so other products may lie lower, and the barrier to it wasn't calculated. In that functional it lies at -1.98 eV from the clean slab and the free adsorbate.", "series": ["Core levels of the products of the adsorption of fluorinating gases on amorphous Al₂O₃ with 7.2 OH per nm², changing the gas", "Core levels of the products of the adsorption of XeF2 on hydroxylated amorphous oxides, changing the oxide"], "slab": "The slab was cut from a glass that the learned potential PET-MAD-S 1.6 quenched from the melt, and that r²SCAN+rVV10 relaxed to zero stress. Its lower part is held, and carries three split water molecules. That potential placed the water, and annealed the slab, and r²SCAN+rVV10 then chose among several forms. Here its cell has 36 Al, 61 O, 14 H, Xe and 2 F in all, on 1.11 nm², which makes 0.90 of the added species per nm². This is one patch of 1.1 nm² of one glass, whose sites differ from each other and from other patches'. The clean face is metastable, as a rearranged form of a slab of 111 atoms lies about 1.0 eV lower in r²SCAN+rVV10.", "definition": "A binding energy is the energy that takes one electron out of that atom's core shell, with the other electrons relaxed and the nuclei held, as in the main line of an X-ray photoelectron spectrum (XPS). It counts from the clean face's vacuum level, with the substrate's own lines held where they are on the clean face, as spectra are aligned in practice. A measured spectrum counts from the sample's Fermi level, and so lies several eV lower, so it's the distances between the lines here, the substrate's included, that compare with one. A shift is this line less the other, so that a positive one is a higher binding energy. Its initial-state part is the change in the depth of the shell's Kohn–Sham level without a hole, and its final-state part is the rest, which is negative where the hole is better screened. Satellites, multiplets and vibrations are left out.", "method": "Plane-wave PAW DFT in VASP 6.6.1, in r²SCAN, HSE06 and PBEsol, all on that one structure, with a cutoff of 450 eV, real-space projectors, Gaussian smearing of 0.05 eV, the Γ point, and the Coulomb kernel cut off across the vacuum. The PAW files are Al_GW, O, H, Xe_GW and F. Each energy is the difference of two self-consistent total energies, with and without the hole (ΔSCF). The hole is spherical and has no spin, and the rest of the core is frozen. The runs have no spin. The electron leaves the slab. Our own classical correction turns the thin slab, with a hole in every cell, into a thick solid with one hole. It treats the hole as a charge in a layered dielectric (after Komsa and Pasquarello, Phys. Rev. Lett. 110, 095505, 2013), whose permittivity is the slab's own answer to a field in r²SCAN. With a hole the bands' fillings are held, with few or no empty bands, so VASP's warnings of too few bands and of their order are expected. The energy is minimised until a step gains under 3 meV, or for at most 16 steps (twice, if those still gain over 30), in PBEsol from the ground state's orbitals, and then in each other functional from the last one's. That aims at the state which grows out of the ground state, though where the hole pulls an empty level down, electrons can drift into it. Charges are Bader's, from critic2, and count the hole's own. They're only a rough guide to a shift, since a hole makes its atom's basin swell, and the border between two atoms of one element moves easily. So a species' gain of Bader electrons overstates what the hole draws from the slab, most of all where its atom is bonded to the surface. A bond here is a distance within about 0.4 Å of the sum of two covalent radii.", "scale": "The calculation gives only differences, so each functional is made to match one measured line of each element, which no shift depends on: F 1s at 694.31 eV in HF gas (as given by Beach, 1985); Xe 3d5/2 at 676.7 eV in Xe gas (as given by Schippers et al., 2014); Al 2p3/2 at 72.7 eV from the Fermi level in aluminium (as given by Preobrajenski et al., 2021), with HSE06 made to match r²SCAN on AlCl3 gas instead; O 1s at 539.9 eV in H2O gas (as given by Ozaki et al., 2016). ", "known_errors": "Our lab check was on OH, water and small molecules on oxides, half of them on TiO₂. r²SCAN missed 14 measured shifts between two lines of one element in one sample by 0.30 eV on average, or 11% of their mean size (HSE06 by 0.31 eV and PBEsol by 0.29 eV), and by 1.1 at most, and had the right sign in 14 of the 14 of 0.2 eV or more. It missed 4 distances between lines of unlike elements by 0.34 eV on average, or 0.16% (HSE06 by 0.26 eV and PBEsol by 0.53 eV), and by 0.5 at most. That met our own marks. It had no case like this one, with such a species on this sort of substrate, so these values' errors may be larger. The scale of Al is set in a metallic crystal, and carries over to other materials less well. On such scales r²SCAN's binding energies of gases were off from measurements by -0.1 to +0.1 eV for Sn, -1.2 to -0.3 eV for Ti, -1.1 to -0.3 eV for Cr, +0.3 to +0.4 eV for Fe and +0.2 to +0.9 eV for Co (at most 0.3%), and no other element was tested. A distance between such a line and another element's has that error too, and shifts between like compounds should be surer. On the molecules by which we chose the PAW files, r²SCAN's shifts differed on average from those of all-electron PySCF, whose whole core relaxes, by 0.03 eV for F (3%; 8 molecules; 0.01 eV in the final-state part alone), 0.04 eV for Xe (1%; 2 molecules; 0.05 eV in the final-state part alone), 0.15 eV for Al (6%; 6 molecules; 0.09 eV in the final-state part alone) and 0.03 eV for O (2%; 8 molecules; 0.05 eV in the final-state part alone). In tests on a few insulators and semiconductors, a line moved by 0.03 eV on average and 0.16 at most with the holes twice as far apart, at the same coverage (21 holes, in PBEsol); by 0.03 eV on average and 0.10 at most with a thicker slab (9 holes, in PBEsol); by 0.01 eV on average and 0.08 at most with a finer k-mesh (15 holes, in PBEsol); by 0.03 eV on average and 0.13 at most with a cutoff of 600 eV and exact projectors (9 holes, in r²SCAN). Between our thin slabs of one compound, the distance of the substrate's own lines from each other varies by up to about 0.4 eV (0.7 in SrTiO₃). No shift of a surface species from a free molecule was checked against measurements, and such a one also has the error of the face's vacuum level. The lines are for this coverage, and include the field of the species in the other cells. In three PBEsol tests outside metals, a quarter of the coverage moved a line by 0.14 to 0.37 eV, or 14 to 27% of the species' change to the vacuum level. A line also depends on its structure: bonds 0.02 Å shorter moved one molecule's Hf 4f by 0.22 eV.", "not_calculated": "The lines of 1 further sort of atom in or beside the species.", "substrate": {"about": "Its own lines are of a hole on one atom near the clean slab's middle, which is only 5 Å under its outermost atoms, moved by their initial-state shifts to the mean of that element's atoms there.", "binding_energy_eV": {"Al 2p3/2": {"r²SCAN": 79.2, "HSE06": 79.16, "PBEsol": 78.93}, "O 1s": {"r²SCAN": 536.03, "HSE06": 535.99, "PBEsol": 536.04}}, "standard_deviation_of_those_atoms'_levels_in_r²SCAN_eV": {"Al": 0.38, "O": 0.44}, "electronic_permittivity_in_the_slab's_middle_in_r²SCAN": 2.8, "change_of_the_vacuum_level_from_the_clean_face's_in_r²SCAN_eV": 0.13}, "lines": [{"line": "F 1s", "atom": "F1", "which_is": "F, bonded to 2 Al of the surface", "atoms_like_it_with_itself": 1, "bond_lengths_ang": {"surface Al": [1.78, 2.12]}, "height_over_the_clean_face's_outermost_heavy_atom_ang": -1.5, "binding_energy_eV": {"r²SCAN": 690.06, "HSE06": 689.96, "PBEsol": 689.98}, "shifts": [{"from": "free XeF2's F bonded to Xe", "eV": {"r²SCAN": -1.28, "HSE06": -1.26, "PBEsol": -1.48}, "initial-state_part_in_r²SCAN_eV": -1.18, "final-state_part_in_r²SCAN_eV": -0.1}], "in_r²SCAN": {"bader_charge_without_and_with_the_hole_e": [-0.88, -0.05], "species'_gain_of_bader_electrons_with_the_hole": 0.13, "correction_for_the_hole's_images_already_included_eV": 2.76}}, {"line": "Xe 3d5/2", "atom": "Xe2", "which_is": "Xe (which has no bond to the surface)", "atoms_like_it_with_itself": 1, "height_over_the_clean_face's_outermost_heavy_atom_ang": 0.9, "binding_energy_eV": {"r²SCAN": 675.72, "HSE06": 675.71, "PBEsol": 675.63}, "shifts": [{"from": "free XeF2's Xe bonded to 2 F", "eV": {"r²SCAN": -3.9, "HSE06": -4.12, "PBEsol": -3.85}, "initial-state_part_in_r²SCAN_eV": -3.1, "final-state_part_in_r²SCAN_eV": -0.8}], "in_r²SCAN": {"bader_charge_without_and_with_the_hole_e": [0.02, 0.97], "species'_gain_of_bader_electrons_with_the_hole": 0.06, "correction_for_the_hole's_images_already_included_eV": 3.13}}, {"line": "F 1s", "atom": "F3", "which_is": "F, bonded to Al of the surface", "atoms_like_it_with_itself": 1, "bond_lengths_ang": {"surface Al": [1.68]}, "height_over_the_clean_face's_outermost_heavy_atom_ang": 0.8, "binding_energy_eV": {"r²SCAN": 689.85, "HSE06": 689.79, "PBEsol": 689.81}, "shifts": [{"from": "free XeF2's F bonded to Xe", "eV": {"r²SCAN": -1.5, "HSE06": -1.43, "PBEsol": -1.65}, "initial-state_part_in_r²SCAN_eV": -1.87, "final-state_part_in_r²SCAN_eV": 0.37}], "in_r²SCAN": {"bader_charge_without_and_with_the_hole_e": [-0.86, 0.01], "species'_gain_of_bader_electrons_with_the_hole": 0.12, "correction_for_the_hole's_images_already_included_eV": 3.04}}, {"line": "Al 2p3/2", "atom": "Al4", "which_is": "surface Al bonded to 3 O, and to 2 F of the species", "atoms_like_it_with_itself": 1, "bond_lengths_ang": {"O": [1.84, 1.94, 2.0], "species F": [1.68, 1.78]}, "height_over_the_clean_face's_outermost_heavy_atom_ang": -0.9, "binding_energy_eV": {"r²SCAN": 80.29, "HSE06": 80.31, "PBEsol": 79.96}, "shifts": [{"from": "the substrate's own line", "eV": {"r²SCAN": 1.09, "HSE06": 1.15, "PBEsol": 1.02}, "initial-state_part_in_r²SCAN_eV": 0.56, "final-state_part_in_r²SCAN_eV": 0.53}], "in_r²SCAN": {"bader_charge_without_and_with_the_hole_e": [2.52, 2.98], "correction_for_the_hole's_images_already_included_eV": 2.84}}, {"line": "O 1s", "atom": "O5", "which_is": "surface O bonded to H and 2 Al", "atoms_like_it_with_itself": 1, "bond_lengths_ang": {"H": [1.0], "Al": [1.76, 1.79]}, "hydrogen_bonds": ["donated to O, 1.64 Å from the H"], "height_over_the_clean_face's_outermost_heavy_atom_ang": -3.3, "binding_energy_eV": {"r²SCAN": 536.85, "HSE06": 536.83, "PBEsol": 536.81}, "shifts": [{"from": "the substrate's own line", "eV": {"r²SCAN": 0.82, "HSE06": 0.84, "PBEsol": 0.76}, "initial-state_part_in_r²SCAN_eV": 0.29, "final-state_part_in_r²SCAN_eV": 0.53}], "in_r²SCAN": {"bader_charge_without_and_with_the_hole_e": [-1.55, -0.92], "correction_for_the_hole's_images_already_included_eV": 2.62}}, {"line": "Al 2p3/2", "atom": "Al6", "which_is": "surface Al bonded to 5 O, and to F of the species", "atoms_like_it_with_itself": 1, "bond_lengths_ang": {"O": [1.78, 1.79, 1.87, 1.94, 1.99], "species F": [2.12]}, "height_over_the_clean_face's_outermost_heavy_atom_ang": -3.5, "binding_energy_eV": {"r²SCAN": 79.13, "HSE06": 79.1, "PBEsol": 78.85}, "shifts": [{"from": "the substrate's own line", "eV": {"r²SCAN": -0.07, "HSE06": -0.06, "PBEsol": -0.08}, "initial-state_part_in_r²SCAN_eV": -0.22, "final-state_part_in_r²SCAN_eV": 0.15}], "in_r²SCAN": {"bader_charge_without_and_with_the_hole_e": [2.52, 3.0], "correction_for_the_hole's_images_already_included_eV": 2.61}}, {"line": "O 1s", "atom": "O7", "which_is": "surface O bonded to O and 2 Al", "atoms_like_it_with_itself": 1, "bond_lengths_ang": {"O": [1.46], "Al": [1.94, 1.97]}, "height_over_the_clean_face's_outermost_heavy_atom_ang": -1.9, "rerun": "So r²SCAN and HSE06 were run again from r²SCAN's own ground state, which stops sooner, with less of that transfer, and those are the values here. Where a transfer is real, the first value may be the better one. PBEsol's correction for the images takes the new dipole too. At first r²SCAN gave 538.31 eV.", "doubt": "Its energy was slow to settle, probably as electrons drifted into a level that the hole pulls down. So every functional's value may include some or all of that transfer, and a measured line may be split, or lie higher. ", "binding_energy_eV": {"r²SCAN": 538.65, "HSE06": 538.84, "PBEsol": 538.55}, "shifts": [{"from": "the substrate's own line", "eV": {"r²SCAN": 2.62, "HSE06": 2.85, "PBEsol": 2.51}, "initial-state_part_in_r²SCAN_eV": 2.58, "final-state_part_in_r²SCAN_eV": 0.04}], "in_r²SCAN": {"bader_charge_without_and_with_the_hole_e": [-0.81, -0.45], "correction_for_the_hole's_images_already_included_eV": 2.75}}], "agreement_of_the_functionals": {"shifts_whose_sign_they_agree_on": 6, "shifts_whose_sign_they_disagree_on": 0, "other_shifts_within_0.1_eV_of_zero_in_one_or_more": 1, "their_mean_span": "0.18 eV, or 11% of the shifts' mean size"}, "clean_face's_top_atoms'_binding_energies_in_r²SCAN_eV": ["O bonded to H and 2 Al, 1.3 Å deep: 537.32", "O bonded to H and 2 Al, 2.4 Å deep: 537.54", "Al bonded to 5 O, 1.4 Å deep: 79.40", "Al bonded to 5 O, 3.2 Å deep: 79.84", "O bonded to H and Al, 0.0 Å deep: 536.31", "O bonded to H and Al, 0.5 Å deep: 537.19", "O bonded to H and 3 Al, 2.9 Å deep: 537.35", "Al bonded to 6 O, 2.8 Å deep: 79.67", "O bonded to 3 Al, 2.8 Å deep: 535.97", "O bonded to 3 Al, 2.8 Å deep: 536.76", "Al bonded to 4 O, 3.0 Å deep: 79.31", "O bonded to 2 Al, 2.5 Å deep: 535.84"], "structure": {"about": "In Å, with z along the outward normal. The atoms with lines are numbered, and the rest of the species and the slab's nearest atoms follow.", "cell_ang": [[10.363, 0.0, 0.0], [-0.074, 10.699, 0.0], [0.0, 0.0, 23.0]], "atoms": ["F1 0.00 0.00 0.00", "Xe2 0.98 3.37 2.33", "F3 -1.30 0.16 2.23", "Al4 -1.65 0.25 0.60", "O5 -0.78 1.40 -1.87", "Al6 -0.61 -0.38 -1.99", "O7 -2.88 2.51 -0.49", "H 0.07 1.72 -1.44", "O -1.89 2.24 0.54", "Al -1.99 2.63 -2.21", "O -0.11 -2.07 -2.28", "O -2.07 -0.75 -0.89", "H -1.15 2.83 0.23", "O -1.70 -0.30 -3.59", "O -3.50 -0.26 0.92", "Al -3.88 4.19 -0.75", "O 1.30 -0.16 -2.52", "O -3.70 1.64 -2.66", "O -0.64 3.84 -1.25", "H -3.82 -0.22 1.83", "O -2.90 4.33 -2.32", "O -5.37 3.17 -0.95", "O 1.59 2.21 -1.07", "Al -3.33 -1.72 -0.15", "O -2.62 5.15 0.11", "O -1.47 3.02 -3.96", "Al 1.55 -1.87 -3.15", "Al -1.30 -3.12 -2.92", "Al -5.39 1.77 -2.08", "Al 1.11 3.78 -1.52", "Al -0.87 -0.97 -5.10"]}, "run_times": ["the ground state of a slab in VASP, in PBEsol and then r²SCAN and then HSE06, with its answer to a field (114 atoms): 880 s on 16 vCPUs (AMD EPYC).", "a core hole of a slab in VASP, in PBEsol and then r²SCAN and then HSE06, 7 runs (114 atoms): 304 to 1,155 s each on 16 vCPUs (AMD EPYC, Intel Xeon).", "a core hole of a slab in VASP, in r²SCAN and then HSE06 (114 atoms): 761 s on 16 vCPUs (AMD EPYC)."]}